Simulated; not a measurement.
{"material": "amorphous La₀.₇Ta₀.₃O₁.₈ on InP", "family": "amorphous insulators on silicon, germanium and other cubic channels", "design": {"channel": "InP", "host": "La", "guest": "Ta", "share": 0.3, "nitrogen": 0}, "what": "one periodic stack of amorphous La₀.₇Ta₀.₃O₁.₈ and InP(001), with two interfaces", "formula": "In48La32Ta14O95P40", "method": "A stack is periodic, with two abrupt interfaces on InP(001), and has no native oxide, interlayer, hydrogen or fixed charge. Both of the channel's faces end in In. The insulator has just enough extra anions to take the electrons of the faces' cut bonds. The insulator was melted and quenched between the faces by the learned potential PET-MAD, with every mass set to 25 u, under restraints that keep the channel whole, its back bonds free of anions, the anions apart and the film unpolarised. Then r²SCAN relaxed it for up to about eight steps at one k-point, with the channel's inner planes held, and lined up the two sides by the potentials at their atoms. The insulator's edges are medians over 6 cells of the glass alone, which PET-MAD quenched and r²SCAN relaxed. They are from PBE0 with 1/ε∞ of exact exchange, in one snapshot of PET-MAD's zero-point and 300 K vibrations. The channel's edges are HSE06's at r²SCAN's lattice, with the valence edge raised as spin–orbit coupling raises r²SCAN's. The code is our DFT code, but for the channel's lattice and spin–orbit shift and the glass's ε∞, which are VASP's.", "check_against_measurements": {"summary": "This method failed its check, against internal photoemission from one group on 12 channels and photoemission from seven groups on silicon. Between channels, a change in the insulator's conduction edge over the channel's valence edge was 0.68 eV off (root mean square), where 0.5 was allowed and predicting no change gives 0.70. A change of insulator was 0.69 eV off for electrons, against 0.64, and 0.87 for holes, against 0.92. Without silica, both were about twice as far off as predicting no change. Against internal photoemission, the conduction edges of insulators other than silica lay 0.5 eV too low on silicon, on average, and 0.5 eV too high on germanium. Barriers for holes were 0.7 eV too high on average, and Al₂O₃'s and HfO₂'s on silicon 0.9 to 2.3 eV too high. Nine of the alloy channels weren't compared, SiGe among them. The channel's gap, which the barrier for electrons subtracts, is unchecked, as are the density, the permittivity and the bonds.", "properties": {}}, "caveats": ["The potential feels no long-range field, and it sets where the ions near the interface end up, and so the interface's dipole. Melting eight pairs again in r²SCAN moved their mean barriers by up to 0.7 eV, and the standard errors leave that out.", "A stack has a gap if r²SCAN gives it over 0.3 eV at its one k-point. The others are averaged in, and the mean is unsound if they are the majority.", "By our own rule, a cell is partly crystallised if its cations' strongest Bragg peak is over half a perfect crystal's. Glassy ones have 0.15 to 0.4 of it, and some lie between.", "The hybrid's gaps of these glasses can miss those of real films by about 2 eV either way. Silica's is 9.9 eV against a measured 8.9 (Afanas'ev and Stesmans, 2000)."], "this_stack": {"electron_barrier_ev": 2.765, "hole_barrier_ev": 1.576, "r2scan_gap_at_one_k_point_ev": 1.793}, "mean_of_all_stacks": {"electron_barrier_ev": 2.581, "hole_barrier_ev": 1.76, "percent_with_a_gap": 100.0}, "partly_crystallised": false, "strongest_bragg_peak_of_the_cations": 0.236, "mean_atom_of_the_channel_faces": {"bonds_to_insulator_anions": 2.25, "bonds_to_insulator_cations": 0.062, "bonds_along_the_face": 0.0, "share_with_under_four_bonds": 0.0}, "largest_force_left_ev_angstrom": 0.082, "quench_ps": 13.8, "structure_from_learned_potential": {"lattice_angstrom": [[11.81, 0.0, 0.0], [0.0, 11.81, 0.0], [0.0, 0.0, 33.534]], "sites_fractional": [["In", 0.0023, 0.0298, 0.4291], ["In", 0.2172, 0.2196, 0.437], ["In", 0.0023, 0.5441, 0.4583], ["In", 0.2492, 0.7322, 0.4422], ["In", 0.4967, 0.9978, 0.4409], ["In", 0.732, 0.2207, 0.436], ["In", 0.5245, 0.537, 0.4386], ["In", 0.7829, 0.7622, 0.445], ["P", 0.1158, 0.3844, 0.4039], ["P", 0.3738, 0.1244, 0.3966], ["P", 0.1294, 0.8732, 0.3994], ["P", 0.3777, 0.6288, 0.3946], ["P", 0.626, 0.3778, 0.4008], ["P", 0.8705, 0.1367, 0.3865], ["P", 0.626, 0.8674, 0.3983], ["P", 0.8826, 0.6222, 0.3985], ["In", 0.01, 0.2652, 0.3513], ["In", 0.2516, 0.998, 0.352], ["In", 0.0013, 0.7497, 0.3528], ["In", 0.2456, 0.4938, 0.3543], ["In", 0.4989, 0.252, 0.3526], ["In", 0.7422, 0.9925, 0.3515], ["In", 0.5036, 0.7548, 0.3513], ["In", 0.7548, 0.5015, 0.3533], ["P", 0.125, 0.125, 0.3082], ["P", 0.375, 0.375, 0.3082], ["P", 0.125, 0.625, 0.3082], ["P", 0.375, 0.875, 0.3082], ["P", 0.625, 0.125, 0.3082], ["P", 0.875, 0.375, 0.3082], ["P", 0.625, 0.625, 0.3082], ["P", 0.875, 0.875, 0.3082], ["In", 0.0, 0.0, 0.2641], ["In", 0.25, 0.25, 0.2641], ["In", 0.0, 0.5, 0.2641], ["In", 0.25, 0.75, 0.2641], ["In", 0.5, 0.0, 0.2641], ["In", 0.75, 0.25, 0.2641], ["In", 0.5, 0.5, 0.2641], ["In", 0.75, 0.75, 0.2641], ["P", 0.125, 0.375, 0.2201], ["P", 0.375, 0.125, 0.2201], ["P", 0.125, 0.875, 0.2201], ["P", 0.375, 0.625, 0.2201], ["P", 0.625, 0.375, 0.2201], ["P", 0.875, 0.125, 0.2201], ["P", 0.625, 0.875, 0.2201], ["P", 0.875, 0.625, 0.2201], ["In", 0.0, 0.25, 0.1761], ["In", 0.25, 0.0, 0.1761], ["In", 0.0, 0.75, 0.1761], ["In", 0.25, 0.5, 0.1761], ["In", 0.5, 0.25, 0.1761], ["In", 0.75, 0.0, 0.1761], ["In", 0.5, 0.75, 0.1761], ["In", 0.75, 0.5, 0.1761], ["P", 0.125, 0.125, 0.1321], ["P", 0.375, 0.375, 0.1321], ["P", 0.125, 0.625, 0.1321], ["P", 0.375, 0.875, 0.1321], ["P", 0.625, 0.125, 0.1321], ["P", 0.875, 0.375, 0.1321], ["P", 0.625, 0.625, 0.1321], ["P", 0.875, 0.875, 0.1321], ["In", 0.006, 0.9933, 0.087], ["In", 0.2488, 0.2541, 0.0879], ["In", 0.0047, 0.4995, 0.0889], ["In", 0.2502, 0.751, 0.085], ["In", 0.4953, 0.002, 0.0886], ["In", 0.7504, 0.2488, 0.0907], ["In", 0.5014, 0.4971, 0.0869], ["In", 0.7506, 0.7506, 0.0883], ["P", 0.1298, 0.3814, 0.0423], ["P", 0.3718, 0.1279, 0.0428], ["P", 0.1345, 0.8842, 0.0374], ["P", 0.3751, 0.6157, 0.0386], ["P", 0.6309, 0.3683, 0.0446], ["P", 0.872, 0.1228, 0.0473], ["P", 0.6192, 0.875, 0.0443], ["P", 0.8915, 0.6377, 0.0459], ["In", 0.99, 0.2547, 0.0055], ["In", 0.2299, 0.0468, 0.9925], ["In", 0.0225, 0.7431, 0.9937], ["In", 0.2405, 0.5073, 0.9904], ["In", 0.5148, 0.2293, 0.0006], ["In", 0.7319, 0.0189, 0.0049], ["In", 0.4967, 0.7525, 0.9989], ["In", 0.7842, 0.4856, 0.0116], ["La", 0.0187, 0.8506, 0.5062], ["O", 0.4162, 0.4667, 0.4821], ["O", 0.7714, 0.2389, 0.9031], ["O", 0.0147, 0.7609, 0.671], ["O", 0.9704, 0.3544, 0.8711], ["O", 0.9129, 0.7449, 0.7926], ["O", 0.9038, 0.6057, 0.7199], ["O", 0.8105, 0.9674, 0.9507], ["La", 0.6337, 0.1322, 0.7027], ["O", 0.4373, 0.3932, 0.6971], ["Ta", 0.7294, 0.6592, 0.9235], ["O", 0.6269, 0.6949, 0.7382], ["O", 0.6836, 0.5537, 0.9654], ["Ta", 0.8877, 0.8639, 0.9193], ["O", 0.9658, 0.4447, 0.5082], ["La", 0.3598, 0.3088, 0.899], ["O", 0.817, 0.1051, 0.7394], ["O", 0.3788, 0.2429, 0.8214], ["O", 0.6269, 0.6571, 0.4678], ["O", 0.1988, 0.9206, 0.8707], ["O", 0.5165, 0.8501, 0.5385], ["O", 0.6064, 0.7678, 0.9491], ["Ta", 0.4061, 0.7104, 0.6303], ["Ta", 0.8851, 0.6521, 0.6668], ["O", 0.4868, 0.163, 0.6461], ["La", 0.3436, 0.0456, 0.8538], ["O", 0.7046, 0.8567, 0.4937], ["O", 0.9723, 0.2506, 0.6646], ["O", 0.7325, 0.9968, 0.6586], ["O", 0.4634, 0.67, 0.6824], ["La", 0.0986, 0.0641, 0.9066], ["O", 0.576, 0.3684, 0.6149], ["La", 0.198, 0.1211, 0.5414], ["O", 0.6263, 0.1198, 0.9708], ["O", 0.5443, 0.2729, 0.5268], ["O", 0.2813, 0.063, 0.9349], ["O", 0.73, 0.3271, 0.7018], ["O", 0.3219, 0.7684, 0.4977], ["O", 0.0178, 0.961, 0.754], ["O", 0.1424, 0.6549, 0.8096], ["La", 0.8925, 0.2843, 0.5408], ["O", 0.5013, 0.9089, 0.8827], ["O", 0.6864, 0.0263, 0.547], ["O", 0.5392, 0.4235, 0.7776], ["O", 0.298, 0.12, 0.7179], ["O", 0.7437, 0.1149, 0.8401], ["O", 0.901, 0.0005, 0.5304], ["O", 0.1506, 0.6253, 0.4768], ["La", 0.387, 0.7951, 0.7293], ["O", 0.3021, 0.8157, 0.6562], ["La", 0.5467, 0.564, 0.8258], ["La", 0.8684, 0.9873, 0.8056], ["O", 0.0416, 0.8493, 0.9381], ["O", 0.3879, 0.5606, 0.613], ["O", 0.6462, 0.0775, 0.4601], ["La", 0.5799, 0.2531, 0.8198], ["O", 0.3039, 0.2371, 0.4929], ["O", 0.8661, 0.7156, 0.9522], ["La", 0.6529, 0.386, 0.9239], ["O", 0.2056, 0.1957, 0.8735], ["Ta", 0.4091, 0.3389, 0.5141], ["La", 0.346, 0.0307, 0.658], ["Ta", 0.4793, 0.7676, 0.9055], ["O", 0.1201, 0.6214, 0.9661], ["O", 0.7713, 0.791, 0.8891], ["Ta", 0.8537, 0.2496, 0.8544], ["La", 0.3752, 0.2812, 0.7522], ["La", 0.6236, 0.549, 0.595], ["O", 0.944, 0.5475, 0.6316], ["O", 0.4966, 0.9374, 0.6966], ["O", 0.911, 0.6911, 0.4885], ["O", 0.7977, 0.4501, 0.5741], ["O", 0.1086, 0.0569, 0.682], ["La", 0.6447, 0.8102, 0.6774], ["La", 0.6503, 0.0514, 0.9016], ["Ta", 0.758, 0.741, 0.7705], ["La", 0.5992, 0.493, 0.716], ["O", 0.7332, 0.6053, 0.8029], ["O", 0.1839, 0.9238, 0.5408], ["La", 0.9246, 0.5976, 0.5559], ["O", 0.7275, 0.569, 0.6612], ["O", 0.7917, 0.5369, 0.8951], ["La", 0.5987, 0.1739, 0.586], ["La", 0.1245, 0.8012, 0.609], ["O", 0.512, 0.6145, 0.5393], ["La", 0.1784, 0.7394, 0.8897], ["O", 0.8081, 0.7735, 0.6379], ["O", 0.2223, 0.6402, 0.7309], ["O", 0.8156, 0.1786, 0.489], ["O", 0.8773, 0.9304, 0.4577], ["O", 0.3944, 0.6525, 0.7871], ["O", 0.3618, 0.0263, 0.5717], ["La", 0.3909, 0.3498, 0.635], ["Ta", 0.6081, 0.7291, 0.5202], ["O", 0.3284, 0.7714, 0.5794], ["Ta", 0.1651, 0.0519, 0.7439], ["O", 0.8932, 0.3839, 0.9766], ["O", 0.9879, 0.0147, 0.6216], ["O", 0.5351, 0.405, 0.8697], ["O", 0.7251, 0.6915, 0.554], ["La", 0.9073, 0.9803, 0.6934], ["O", 0.2557, 0.427, 0.7859], ["O", 0.0478, 0.2049, 0.5792], ["O", 0.3733, 0.694, 0.8731], ["O", 0.2205, 0.0782, 0.7954], ["O", 0.2229, 0.8951, 0.7368], ["O", 0.3365, 0.3826, 0.5598], ["Ta", 0.3607, 0.8973, 0.5354], ["La", 0.0206, 0.4734, 0.9266], ["Ta", 0.0665, 0.1534, 0.6356], ["O", 0.9668, 0.1552, 0.8305], ["O", 0.5897, 0.6468, 0.8897], ["O", 0.0303, 0.6123, 0.8812], ["O", 0.7804, 0.3393, 0.8176], ["O", 0.7816, 0.2177, 0.596], ["O", 0.2231, 0.425, 0.936], ["O", 0.382, 0.779, 0.9501], ["La", 0.9213, 0.5498, 0.8264], ["O", 0.8157, 0.8217, 0.7221], ["La", 0.9028, 0.2897, 0.7432], ["O", 0.1098, 0.1102, 0.4705], ["Ta", 0.7651, 0.0142, 0.4986], ["O", 0.2252, 0.1839, 0.6278], ["La", 0.0523, 0.7573, 0.7423], ["Ta", 0.2538, 0.5836, 0.7807], ["La", 0.822, 0.9306, 0.5929], ["O", 0.9956, 0.406, 0.7871], ["O", 0.5394, 0.1767, 0.7572], ["O", 0.1256, 0.6415, 0.5718], ["La", 0.1326, 0.2729, 0.8145], ["O", 0.9617, 0.8036, 0.569], ["O", 0.0812, 0.1381, 0.9731], ["O", 0.4826, 0.3305, 0.9524], ["O", 0.7059, 0.8643, 0.7971], ["La", 0.814, 0.3701, 0.6394], ["O", 0.9299, 0.9536, 0.8761], ["O", 0.3877, 0.9884, 0.4898], ["O", 0.0782, 0.1949, 0.7503], ["O", 0.5508, 0.7523, 0.6155], ["La", 0.2874, 0.6033, 0.5388], ["O", 0.5069, 0.1547, 0.8811]]}, "structure_after_r2scan": {"lattice_angstrom": [[11.81, 0.0, 0.0], [0.0, 11.81, 0.0], [0.0, 0.0, 33.534]], "sites_fractional": [["In", 0.9949, 0.0338, 0.4285], ["In", 0.2153, 0.2117, 0.4365], ["In", 0.9978, 0.5434, 0.458], ["In", 0.2403, 0.7294, 0.4409], ["In", 0.4932, 0.995, 0.4402], ["In", 0.7262, 0.2223, 0.4356], ["In", 0.517, 0.5358, 0.4394], ["In", 0.7855, 0.7628, 0.4455], ["P", 0.1154, 0.3805, 0.4041], ["P", 0.3723, 0.1215, 0.3953], ["P", 0.1232, 0.8743, 0.3992], ["P", 0.3749, 0.6296, 0.3941], ["P", 0.6208, 0.3793, 0.4005], ["P", 0.8649, 0.1407, 0.3853], ["P", 0.6251, 0.8655, 0.3986], ["P", 0.8801, 0.6209, 0.398], ["In", 0.0104, 0.2649, 0.3513], ["In", 0.249, 0.995, 0.3519], ["In", 0.9995, 0.7484, 0.353], ["In", 0.2444, 0.4917, 0.355], ["In", 0.4973, 0.2507, 0.3526], ["In", 0.7406, 0.9911, 0.352], ["In", 0.5032, 0.7539, 0.3515], ["In", 0.7528, 0.5004, 0.3535], ["P", 0.125, 0.125, 0.3082], ["P", 0.375, 0.375, 0.3082], ["P", 0.125, 0.625, 0.3082], ["P", 0.375, 0.875, 0.3082], ["P", 0.625, 0.125, 0.3082], ["P", 0.875, 0.375, 0.3082], ["P", 0.625, 0.625, 0.3082], ["P", 0.875, 0.875, 0.3082], ["In", 0.0, 0.0, 0.2641], ["In", 0.25, 0.25, 0.2641], ["In", 0.0, 0.5, 0.2641], ["In", 0.25, 0.75, 0.2641], ["In", 0.5, 0.0, 0.2641], ["In", 0.75, 0.25, 0.2641], ["In", 0.5, 0.5, 0.2641], ["In", 0.75, 0.75, 0.2641], ["P", 0.125, 0.375, 0.2201], ["P", 0.375, 0.125, 0.2201], ["P", 0.125, 0.875, 0.2201], ["P", 0.375, 0.625, 0.2201], ["P", 0.625, 0.375, 0.2201], ["P", 0.875, 0.125, 0.2201], ["P", 0.625, 0.875, 0.2201], ["P", 0.875, 0.625, 0.2201], ["In", 0.0, 0.25, 0.1761], ["In", 0.25, 0.0, 0.1761], ["In", 0.0, 0.75, 0.1761], ["In", 0.25, 0.5, 0.1761], ["In", 0.5, 0.25, 0.1761], ["In", 0.75, 0.0, 0.1761], ["In", 0.5, 0.75, 0.1761], ["In", 0.75, 0.5, 0.1761], ["P", 0.125, 0.125, 0.1321], ["P", 0.375, 0.375, 0.1321], ["P", 0.125, 0.625, 0.1321], ["P", 0.375, 0.875, 0.1321], ["P", 0.625, 0.125, 0.1321], ["P", 0.875, 0.375, 0.1321], ["P", 0.625, 0.625, 0.1321], ["P", 0.875, 0.875, 0.1321], ["In", 0.0033, 0.9943, 0.0875], ["In", 0.2492, 0.2545, 0.088], ["In", 0.0033, 0.5005, 0.0886], ["In", 0.2511, 0.7484, 0.0851], ["In", 0.4966, 0.0017, 0.0879], ["In", 0.749, 0.2497, 0.0902], ["In", 0.5015, 0.4973, 0.0863], ["In", 0.7509, 0.7488, 0.0878], ["P", 0.13, 0.382, 0.0434], ["P", 0.3768, 0.1339, 0.0438], ["P", 0.1267, 0.8759, 0.04], ["P", 0.3753, 0.6155, 0.0379], ["P", 0.6309, 0.3693, 0.0437], ["P", 0.871, 0.1231, 0.0471], ["P", 0.6174, 0.8698, 0.0438], ["P", 0.8886, 0.634, 0.0448], ["In", 0.9925, 0.2543, 0.0059], ["In", 0.2289, 0.0362, 0.0012], ["In", 0.0177, 0.7388, 0.9923], ["In", 0.2387, 0.5052, 0.9907], ["In", 0.5188, 0.2326, 0.9979], ["In", 0.7314, 0.0143, 0.0057], ["In", 0.4981, 0.7483, 0.9958], ["In", 0.7856, 0.4806, 0.0084], ["La", 0.0187, 0.8623, 0.5069], ["O", 0.4071, 0.4648, 0.4824], ["O", 0.7704, 0.2201, 0.9093], ["O", 0.0051, 0.7657, 0.6697], ["O", 0.9892, 0.2952, 0.8783], ["O", 0.8993, 0.7548, 0.7913], ["O", 0.9135, 0.5979, 0.7189], ["O", 0.8087, 0.9696, 0.9512], ["La", 0.6302, 0.1262, 0.7012], ["O", 0.4244, 0.3822, 0.6974], ["Ta", 0.7423, 0.6601, 0.9222], ["O", 0.6061, 0.6887, 0.7402], ["O", 0.6911, 0.5475, 0.9609], ["Ta", 0.8908, 0.8759, 0.9179], ["O", 0.9582, 0.4454, 0.5076], ["La", 0.3667, 0.3068, 0.8951], ["O", 0.8076, 0.0902, 0.7364], ["O", 0.3758, 0.2451, 0.8189], ["O", 0.6249, 0.6548, 0.466], ["O", 0.2112, 0.908, 0.8716], ["O", 0.5064, 0.8415, 0.5348], ["O", 0.6112, 0.7628, 0.9471], ["Ta", 0.3974, 0.6989, 0.6266], ["Ta", 0.8795, 0.6492, 0.6673], ["O", 0.4824, 0.1578, 0.6441], ["La", 0.3449, 0.0329, 0.8467], ["O", 0.7002, 0.8559, 0.4926], ["O", 0.9708, 0.2467, 0.6631], ["O", 0.7207, 0.9872, 0.6557], ["O", 0.4589, 0.6522, 0.6777], ["La", 0.1169, 0.0532, 0.913], ["O", 0.5678, 0.3711, 0.6163], ["La", 0.2065, 0.1331, 0.5462], ["O", 0.6132, 0.1024, 0.9734], ["O", 0.5509, 0.2745, 0.5237], ["O", 0.2794, 0.0142, 0.9448], ["O", 0.7266, 0.3187, 0.7007], ["O", 0.2956, 0.7713, 0.4979], ["O", 0.0099, 0.9577, 0.7515], ["O", 0.1126, 0.6307, 0.7966], ["La", 0.8849, 0.2834, 0.5403], ["O", 0.5044, 0.8997, 0.8801], ["O", 0.6755, 0.0256, 0.5452], ["O", 0.5452, 0.4189, 0.7762], ["O", 0.2908, 0.1048, 0.7126], ["O", 0.7353, 0.1091, 0.8423], ["O", 0.8916, 0.0027, 0.53], ["O", 0.1548, 0.6075, 0.4732], ["La", 0.3754, 0.773, 0.7257], ["O", 0.2938, 0.8008, 0.6538], ["La", 0.5351, 0.564, 0.8212], ["La", 0.8601, 0.9811, 0.8032], ["O", 0.0425, 0.8493, 0.9376], ["O", 0.3714, 0.5515, 0.6079], ["O", 0.6411, 0.0784, 0.4583], ["La", 0.5752, 0.2495, 0.8171], ["O", 0.3126, 0.2259, 0.4894], ["O", 0.8645, 0.7266, 0.9536], ["La", 0.6633, 0.3912, 0.9128], ["O", 0.2237, 0.1716, 0.874], ["Ta", 0.4111, 0.3312, 0.512], ["La", 0.3479, 0.0175, 0.6538], ["Ta", 0.4902, 0.7562, 0.9016], ["O", 0.1212, 0.6201, 0.9653], ["O", 0.7841, 0.7944, 0.8871], ["Ta", 0.8471, 0.2312, 0.8588], ["La", 0.3602, 0.2607, 0.7499], ["La", 0.6233, 0.5455, 0.5934], ["O", 0.9419, 0.5488, 0.6314], ["O", 0.4845, 0.9192, 0.6934], ["O", 0.9171, 0.696, 0.4872], ["O", 0.7935, 0.4509, 0.5742], ["O", 0.0956, 0.0466, 0.6803], ["La", 0.6334, 0.7969, 0.6749], ["La", 0.6391, 0.0494, 0.9042], ["Ta", 0.7438, 0.7386, 0.7692], ["La", 0.5891, 0.4813, 0.7133], ["O", 0.7293, 0.6053, 0.8023], ["O", 0.1805, 0.9348, 0.5443], ["La", 0.9209, 0.5988, 0.555], ["O", 0.7249, 0.5669, 0.6628], ["O", 0.8207, 0.5439, 0.8954], ["La", 0.5937, 0.1748, 0.5852], ["La", 0.1178, 0.7949, 0.6088], ["O", 0.512, 0.6067, 0.5369], ["La", 0.1969, 0.7336, 0.8988], ["O", 0.8008, 0.7673, 0.6355], ["O", 0.212, 0.625, 0.7224], ["O", 0.8107, 0.1783, 0.4877], ["O", 0.8723, 0.9329, 0.4569], ["O", 0.3693, 0.6306, 0.7832], ["O", 0.3701, 0.0246, 0.5706], ["La", 0.383, 0.3465, 0.6344], ["Ta", 0.6046, 0.7251, 0.5184], ["O", 0.323, 0.7678, 0.5768], ["Ta", 0.1578, 0.0415, 0.74], ["O", 0.9032, 0.3848, 0.9757], ["O", 0.97, 0.0104, 0.62], ["O", 0.5231, 0.4077, 0.8655], ["O", 0.7227, 0.6929, 0.5527], ["La", 0.8974, 0.9643, 0.6895], ["O", 0.2301, 0.4035, 0.7775], ["O", 0.0389, 0.2032, 0.5776], ["O", 0.3857, 0.6824, 0.8689], ["O", 0.2189, 0.0728, 0.7914], ["O", 0.217, 0.8844, 0.7361], ["O", 0.3329, 0.3494, 0.559], ["Ta", 0.3523, 0.8966, 0.5344], ["La", 0.0299, 0.4592, 0.9226], ["Ta", 0.0553, 0.1427, 0.6333], ["O", 0.9354, 0.1651, 0.8137], ["O", 0.6071, 0.6433, 0.8854], ["O", 0.0607, 0.5955, 0.8784], ["O", 0.7618, 0.3502, 0.8409], ["O", 0.775, 0.2195, 0.596], ["O", 0.2294, 0.42, 0.9368], ["O", 0.3861, 0.754, 0.9455], ["La", 0.9222, 0.5582, 0.8238], ["O", 0.8038, 0.7983, 0.7178], ["La", 0.905, 0.2708, 0.7438], ["O", 0.1045, 0.109, 0.4696], ["Ta", 0.7578, 0.0146, 0.4976], ["O", 0.2157, 0.1609, 0.6219], ["La", 0.046, 0.7527, 0.7411], ["Ta", 0.2318, 0.5601, 0.7716], ["La", 0.8068, 0.9199, 0.5906], ["O", 0.9738, 0.3941, 0.7919], ["O", 0.5322, 0.1657, 0.7564], ["O", 0.1198, 0.6375, 0.5695], ["La", 0.1204, 0.2559, 0.8158], ["O", 0.9583, 0.8035, 0.5674], ["O", 0.0921, 0.1371, 0.978], ["O", 0.5012, 0.3231, 0.9466], ["O", 0.6926, 0.8665, 0.7931], ["La", 0.8151, 0.3687, 0.6405], ["O", 0.9329, 0.9771, 0.8778], ["O", 0.3815, 0.9812, 0.4875], ["O", 0.084, 0.1927, 0.7472], ["O", 0.5422, 0.7442, 0.6123], ["La", 0.2804, 0.5993, 0.536], ["O", 0.4983, 0.1495, 0.8785]]}, "definitions": "The barrier for holes is the channel's valence edge less the insulator's, and that for electrons is the insulator's conduction edge less the channel's. By our own rule, the glass's valence edge passes over one filled level for every 20 anions, which in oxides usually puts it 0.2 to 0.7 eV under the highest, and with nitrogen can put it further. Its conduction edge passes over up to as many empty levels that are spread over fewer than ten atoms.", "run_times": ["r²SCAN and HSE06 on the channel's crystal in our DFT code (8 atoms): 28 s on 16 vCPUs (AMD EPYC).", "melt, quench and vibrations of the glass with PET-MAD, 6 runs (95 atoms): 2,157 to 3,503 s each on 4 vCPUs (AMD EPYC).", "r²SCAN relaxation of the glass in our DFT code, 6 runs (95 atoms): 153 to 1,189 s each on 16 vCPUs (AMD EPYC, Intel Xeon).", "levels of the glass in our DFT code, once with HSE06 and twice with dielectric-dependent PBE0, 6 runs (95 atoms): 379 to 467 s each on 16 vCPUs (AMD EPYC, Intel Xeon).", "melt and quench of the insulator on the channel with PET-MAD, 10 runs (229 atoms): 446 to 1,951 s each on 16 vCPUs (AMD EPYC, Intel Xeon).", "r²SCAN relaxation of the stack in our DFT code, 10 runs (229 atoms): 305 to 992 s each on 16 vCPUs (AMD EPYC, Intel Xeon)."]}